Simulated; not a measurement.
{"formula": "FeNbO4", "space_group": "P2/c", "property": "dielectric response", "method": {"name": "r²SCAN+U (U = 2.5 eV on Fe) finite displacements for the vibrations and the Born charges, by forces and Berry phases, and HSE06 perturbation theory for the electronic permittivity, at 0 K, in its magnetic order", "program": "dft", "known_error": "In our tests of this method on magnetic insulators in which HSE06 gave a value, most of them with a U, the electronic permittivity was typically 5% from the measured one (12 crystals, whose mean errors reached 10%), and the static one typically 7% (15, many measured at room temperature, whose mean errors reached 21%)."}, "notes": ["Perturbation theory here doesn't take r²SCAN with spin, so the electronic permittivity is HSE06's, on the same structure.", "The indices and the reflectance, at normal incidence, hold well below the gap and above the vibrations, and the polarisability is by Clausius and Mossotti's relation. A single permittivity is a mean over directions, and the single index and the reflectance follow from the mean electronic permittivity. The principal indices are listed lowest first, and the birefringence is their spread.", "Tensors have x along a and y in the plane of a and b, and a Born tensor is that of the atom at its site's listed position, with a row for each direction of the field. An element's sites are numbered in the structure's order.", "The listed frequencies are harmonic, at Γ and transverse, with each degenerate set given once. Stability away from Γ wasn't calculated.", "The remaining notes are on the crystal's structure and ground state.", "In our tests on oxides, the gap in r²SCAN with a U missed measured ones by 0.5 eV on average, and was about as often too wide as too narrow.", "r²SCAN+U can choose the wrong magnetic order, or give one to a crystal that really has none."], "values": {"static_permittivity": 29.4, "electronic_permittivity": 5.56, "ionic_permittivity": 23.9, "refractive_index": 2.36, "principal_refractive_indices": [2.267, 2.392, 2.413], "birefringence": 0.146, "reflectance_below_the_gap": 0.164, "electronic_polarisability_Å3_per_formula_unit": 9.45, "static_permittivity_tensor": [[30.0, 0, -1.1], [0, 22.6, 0], [-1.1, 0, 35.7]], "electronic_permittivity_tensor": [[5.81, 0, -0.03], [0, 5.14, 0], [-0.03, 0, 5.74]], "born_charges_e": [{"site": "Fe", "mean": 4.39, "tensor": [[4.91, 0, 0.22], [0, 3.97, 0], [0.11, 0, 4.28]]}, {"site": "Nb", "mean": 6.78, "tensor": [[6.53, 0, -0.41], [0, 6.21, 0], [-0.26, 0, 7.61]]}, {"site": "O1", "mean": -2.76, "tensor": [[-3.1, -1.46, 1.2], [-1.34, -2.61, 0.46], [1.14, 0.35, -2.58]]}, {"site": "O2", "mean": -2.82, "tensor": [[-2.62, -0.81, -1.11], [-0.78, -2.48, 0.39], [-1.06, 0.53, -3.36]]}], "infrared_active_frequencies_cm-1": [209, 220, 224, 248, 254, 283, 343, 347, 429, 452, 476, 523, 570, 591, 751], "permittivity_that_each_adds": [4.49, 3.89, 0.69, 0.44, 3.73, 3.89, 0.17, 1.42, 0.8, 1.95, 0.44, 0.39, 1.44, 0.06, 0.06], "other_optical_frequencies_cm-1": [136, 150, 176, 213, 232, 276, 305, 320, 366, 366, 390, 415, 465, 495, 589, 610, 658, 807], "highest_polar_longitudinal_frequency_cm-1": 847}, "measured": ["The measured highest Raman-active phonon that isn't an LO mode is 818 cm⁻¹, by Raman scattering, on a polycrystal (Evaristo et al., Materials, 2022).", "A measured frequency includes anharmonicity, which a harmonic one leaves out, and a mode that the measurement doesn't see can lie higher.", "Measured: highest zone-centre phonon 818 cm⁻¹ (monoclinic, Ag, highest Raman-active mode, Raman spectroscopy).", "Measured: highest zone-centre phonon 818 cm⁻¹ (monoclinic, ordered wolframite type, powder, Raman)."], "structure": {"cell": {"a": 4.667, "b": 5.631, "c": 4.994, "beta": 90.55}, "sites": [["Fe", "2e", 0, 0.1695, 0.25], ["Nb", "2f", 0.5, 0.684, 0.25], ["O", "4g", 0.2315, 0.1153, 0.917], ["O", "4g", 0.275, 0.3873, 0.4237]], "relaxed_in": "r²SCAN+U (U = 2.5 eV on Fe)", "starting_structure": "a measured one from the Crystallography Open Database"}, "ground_state": {"method": "r²SCAN+U", "program": "dft", "energy_above_hull_meV_per_atom": 0, "magnetic_order": "antiferromagnetic"}, "notes_on_the_results": {"notes": ["Of the 23.9 that the ions add to the mean permittivity, 4.49 comes from the vibration at 209 cm⁻¹ (kinetic energy 78% O and 12% Fe), 3.89 from that at 283 cm⁻¹ (77% O and 16% Nb) and 3.89 from that at 220 cm⁻¹ (81% O). The polar vibrations' mean frequency, weighted by what each adds and taken over inverse squares, is 263 cm⁻¹.", "The lowest optical vibration's kinetic energy is 70% Nb and 24% Fe, and the highest one's 97% O.", "The structure's symmetry forbids piezoelectricity.", "For comparison, the crystal was relaxed again and calculated wholly in PBEsol, with a U of 3.5 eV on Fe. Its volume there is 0.7% smaller. That gives a mean electronic permittivity of 7.30 and a static one of 32.9, with the lowest vibration at 133 cm⁻¹. That relaxation, and any run in PBEsol with phonons or Berry phases, count in this record's times, but not in its values."]}, "run_times": {"this_property": ["r²SCAN+U finite-difference Γ-point phonons with their ground state (24 atoms, 75 k-points, spin-polarised): 18 min on 16 vCPUs (AMD EPYC).", "r²SCAN+U single point with Berry-phase polarisation, 19 runs (24 atoms, 90 k-points, spin-polarised): 66 s to 3.5 min each on 16 vCPUs (AMD EPYC), summing to 48 min.", "HSE06 single point (24 atoms, 18 k-points, spin-polarised): 38 s on 16 vCPUs (AMD EPYC).", "HSE06 DFPT permittivity and Born charges with their ground state (24 atoms, 18 k-points, spin-polarised): 12 min on 32 vCPUs (AMD EPYC).", "PBEsol+U single point (24 atoms, 36 k-points, spin-polarised): 18 s on 4 vCPUs (AMD EPYC).", "PBEsol+U single point (24 atoms, 150 k-points, spin-polarised): 21 s on 16 vCPUs (AMD EPYC).", "PBEsol+U relaxation (24 atoms, 36 k-points, spin-polarised, 5 steps): 13 s on 16 vCPUs (AMD EPYC).", "PBEsol+U single point with band energies, 3 runs (24 atoms, 150 k-points, spin-polarised): from 23 s (bands at 38 k-points) to 33 s (bands at 93 k-points) on 16 vCPUs (AMD EPYC), summing to 81 s.", "PBEsol+U DFPT Γ-point phonons, permittivity and Born charges with their ground state (24 atoms, 75 k-points, 144-point k-mesh for the field's response in a reduced basis, spin-polarised): 32 min on 16 vCPUs (AMD EPYC).", "Together these used 33 vCPU-hours."]}}